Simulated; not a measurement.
{"formula": "CuMg4O5", "space_group": "I4/mmm", "property": "magnetic ground state among collinear orders", "method": {"name": "r²SCAN", "program": "dft", "known_error": "On oxides and halides that come out as metals without a U in our tests, it told rightly whether a magnet has a net moment or is an antiferromagnet in 25 of 44, and gave moments to 32 of 38 that have no magnetic order. Its competing phases and elements may have used one too. Put on one zero, their energies agreed within 0.13 meV per atom in nine of ten, but about one magnetic run in fifty ended in another state."}, "notes": ["The moments are spins alone, and a site's is that within a sphere whose radius is about 0.4 of its atom's shortest bond.", "A label such as O1 counts that element's sites, in the structure's order.", "Without a U, r²SCAN can turn an insulating oxide or halide with moments into a metal.", "r²SCAN can give a metal moments that are too large, or that the real one lacks, and can choose the wrong order."], "caution": "Some of these results are doubtful; see the notes after them.", "values": {"magnetic_order": "ferromagnetic", "kind_of_order_is_decided_in_this_method": false, "net_moment_μB_per_formula_unit": 1.0, "magnetisation_T": 0.13, "site_moments_μB": {"Cu": 0.65, "O1": 0.22, "O2": 0.07}, "spin_polarisation_at_fermi_level_percent": -100, "whole_band_gap_of_the_insulating_spin_eV": 3.07, "list_of_orders": [{"order": "spins opposed in none of the Cu–Cu pairs at 2.98 Å, none at 4.22 Å and all at 10.65 Å", "energy_meV_per_magnetic_atom": 0.0}, {"order": "spins opposed in none of the Cu–Cu pairs at 2.98 Å, none at 4.22 Å and half at 10.65 Å", "energy_meV_per_magnetic_atom": 0.0}, {"order": "parallel spins", "energy_meV_per_magnetic_atom": 0}, {"order": "spins opposed in all of the Cu–Cu pairs at 2.98 Å, none at 4.22 Å and half at 10.65 Å", "energy_meV_per_magnetic_atom": 15.9}, {"order": "spins opposed in half of the Cu–Cu pairs at 2.98 Å, all at 4.22 Å and half at 10.65 Å (0.4 μB on Cu)", "energy_meV_per_magnetic_atom": 120}]}, "structure": {"cell": {"a": 2.984, "c": 20.876}, "sites": [["Cu", "2a", 0, 0, 0], ["Mg", "4e", 0, 0, 0.1999], ["Mg", "4e", 0, 0, 0.4019], ["O", "2b", 0, 0, 0.5], ["O", "4e", 0, 0, 0.0997], ["O", "4e", 0, 0, 0.3004]], "relaxed_in": "r²SCAN", "starting_structure": "a calculated one from the Materials Project"}, "ground_state": {"method": "r²SCAN", "program": "dft", "energy_above_hull_meV_per_atom": 38}, "notes_on_the_results": {"notes": ["By their coarse meshes of k-points, the list's energies can be several meV off.", "The polarisation is averaged over about 0.1 eV, and is negative since it favours the minority spin.", "Learned potentials relaxed some other structures of this formula and put them higher, and DFT didn't calculate them, so one may still be lower.", "The magnetic order is undecided, since the lowest states are too close to rank with confidence. One of them has opposed spins and no net moment, and the values are for another. The pairs that O bridges at over 140° are Cu–O–Cu at 4.22 Å (180°).", "This is the lowest state found from eight collinear starts. The list's distances and energies, per Cu, are from rougher runs with fewer k-points, on the structure relaxed from parallel spins. With the full k-points, and relaxed only where that promised a gain, the best other state lies within 0.1 meV per Cu of it. The list leaves out further states, from +24 up.", "The Cu ions lie on a symmetry axis and, by a rough count from the net moment, may have their d level partly filled, and no run started from a Jahn–Teller distortion that alternates from ion to ion. So r²SCAN could have missed a gap that needs such a distortion, or an order of the orbitals or charges.", "It is a half-metal, with its gap in the majority spin."]}}